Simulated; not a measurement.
{"formula": "MnP", "space_group": "Pnma", "property": "surface energy and work function", "of": {"face": "(1 0 0)", "terminations": ["P, with Mn at 0.93 Å beneath it as cut", "P, with 2 Mn at 0.98 Å beneath it as cut"]}, "method": {"name": "r²SCAN on a slab", "program": "dft", "known_error": "In our r²SCAN tests on four faces of Fe and Ni, work functions were 0.25 to 1.0 eV too low, and Fe's mean surface energy matched measurement; other magnets' are untested."}, "notes": ["The slab was started in the crystal's magnetic order, and no other was tried at the face.", "The surface stress is rough: in our test on one face of a metal, it went from 0.8 to 1.9 N/m with the mesh and the thickness.", "The moments are sizes, for each element's outermost atoms, however deep those lie. Each is within a sphere whose radius is about 0.4 of its atom's shortest bond, so a change in that bond at the face changes the value by that alone.", "The cut breaks 31.7 Mn–P (2.27 to 2.42 Å) and 10.6 Mn–Mn (2.64 to 2.73 Å) bonds per nm², for the two new faces together.", "The slab's two sides differ, so its energy and stress are their means, and any pair of numbers is in the order of the terminations.", "The slab is bare and stoichiometric. A learned potential (PET-OMat) chose its cut and starting positions, from which r²SCAN relaxed it, with its middle held. A reconstruction may have been missed, and no other thickness was tried.", "The remaining notes are on the crystal's structure and ground state.", "r²SCAN can give a metal moments that are too large, or that the real one lacks, and can choose the wrong order."], "caution": "The crystal's structure or ground state is in some doubt; see the notes after the results.", "structure": {"cell": {"a": 5.222, "b": 3.216, "c": 5.877}, "sites": [["Mn", "4c", 0.0037, 0.25, 0.1969], ["P", "4c", 0.1868, 0.25, 0.57]], "relaxed_in": "r²SCAN", "starting_structure": "a measured one from the Crystallography Open Database", "slab": {"atoms": 32, "thickness_A": 10.4, "surface_cell": {"a": 3.22, "b": 11.75, "gamma": 90.0}}}, "values": {"mean_surface_energy_J_per_m2": 2.03, "work_function_eV": [5.02, 5.09], "mean_tensile_surface_stress_averaged_over_directions_N_per_m": 0.0, "outer_atoms_move_out_from_slab_middle_A": [{"P": 0.12}, {"P": 0.11}], "moment_within_spheres_of_topmost_atoms_μB": [{"Mn": 3.2}, {"Mn": 2.97}], "their_moment_within_spheres_in_the_crystal_μB": [{"Mn": 2.08}, {"Mn": 2.25}]}, "ground_state": {"method": "r²SCAN", "program": "dft", "energy_above_hull_meV_per_atom": 0, "magnetic_order": "antiferromagnetic"}, "notes_on_the_results": {"notes": ["Another cut of this face gives 1.77 J/m².", "The remaining notes are on the crystal's structure and ground state.", "In its magnetic order, a distortion shifts atoms by up to 0.02 Å, which is averaged out in the structure that is given."]}, "run_times": {"this_property": ["The learned potential PET-OMat, first guess at the structure, which DFT may not use (16 atoms): 17 s on 4 vCPUs (AMD EPYC).", "The learned potential PET-OMat, screening and relaxations of candidate slabs, 4 runs: from 49 s (at most 96 atoms, 1 face) to 2.5 min (at most 96 atoms, 13 faces) on 16 vCPUs, summing to 5.3 min.", "r²SCAN relaxation in a fixed cell, 4 runs (32 atoms, spin-polarised, cell with vacuum): from 41 s (48 k-points, 6 steps) to 3.5 min (48 k-points, 7 steps) on 16 vCPUs (AMD EPYC), summing to 8.1 min.", "r²SCAN single point, 7 runs (spin-polarised): from 26 s (16 atoms, 1,071 k-points) to 2.2 min (32 atoms, 119 k-points, cell with vacuum) on 16 vCPUs (AMD EPYC), summing to 7.6 min.", "Together these used 5.6 vCPU-hours.", "These runs were for 4 cuts of its faces together."]}}